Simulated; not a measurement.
{"material": "ZnO with Ca on 25% of the cation sites, as a (0001) film at 0% biaxial strain", "series": ["ZnO with 12 X on cation sites, in a cell of 48 formula units, as a film at 0% strain: the element X changes", "ZnO with n Ca on cation sites, in a cell of 48 formula units, as a film at 0% strain: the number n changes", "ZnO with 12 Ca on cation sites, in a cell of 48 formula units, as a film: the strain changes"], "method": "Plane-wave PAW DFT in our DFT code, with static nuclei, in a neutral periodic cell of 48 formula units, Zn36Ca12O48. Structures were searched with the learned potential PET-MAD, which also proposed the steps, and relaxed on r²SCAN+rVV10's forces at the k-point (¼, ¼, ¼). Values in r²SCAN, PBEsol and LDA are each relaxed again in that functional, on its own lattice, and HSE06's are single points on the r²SCAN+rVV10 structures. Energies, gaps and charges are taken on four k-points that include Γ, after a search for lower electronic states, which also tries spin in the main method, and in the others if the gap is narrow. A gap is between the last filled and the first empty level there, a defect's included. The smooth cutoff is centred at 570 eV, or 510 eV in HSE06. The film is a bulk cell with no surfaces, whose plane is held at this strain from the same composition's stress-free wurtzite phase (positive is tensile). Its height is free. The cations are in one fixed quasi-random arrangement. Coordinations are Hoppe's effective ones, with their weighted bond lengths. The layered structure is the wurtzite's own cell, relaxed with each column's mean buckling held at zero, so it needn't be a minimum. Two cells' levels are lined up by the mean electrostatic potential at their O atoms. There is no vibrational, surface or interface energy.", "known_errors": ["The checks against measurements give mean differences, for r²SCAN+rVV10 unless another method is named. Our marks were set beforehand. A value's is in brackets, and changes between compositions or stresses have to be within 50% of their size, with 80% going the right way.", "The lattice constant a, against AlScN and GaScN films: 0.8% off on 13 values (mark 1%); the changes are 31% off; 9 of 9 go the right way. This met our marks.", "The ratio c/a, against AlScN, AlBN, GaScN and ZnMgO films: 0.9% off on 20 values (mark 1.5%); the changes are 33% off; 12 of 12 go the right way. This met our marks.", "The HSE06 gap, against AlScN, AlBN, AlYN and ZnMgO films: 12% off on 13 values (mark 10%); the changes are 39% off; 7 of 8 go the right way. This missed our marks.", "The dopant's share past which rock salt is lower than wurtzite, against where it first appears in films: 33% off on 4 values (mark 25%). This missed our marks. It's 49% against 35 to 40% in AlScN, 37% against 58% in ZnMgO, and 19% against 30% in AlCrN.", "Other dopants weren't checked, nor the effects of vacancies or strain.", "VASP's r²SCAN+rVV10 differs by 1% on 7 energies (of 339 meV per formula unit on average).", "In undoped crystals, on 33 energies (of 350 meV per formula unit on average), the differences from the RPA are 3% for r²SCAN+rVV10, 5% for r²SCAN, 9% for PBEsol, 6% for LDA and 4% for HSE06.", "A doped cell's stress-free phases are searched twice, the second time harder. So a lower form may remain.", "Another quasi-random arrangement of the dopants changed 36 energies between phases by 5% on average, and 27 meV per formula unit at most."], "energy_over_the_wurtzite_phase_meV_per_formula_unit": {"layered hexagonal (held flat)": {"r²SCAN+rVV10": 154.7, "r²SCAN": 164.1, "PBEsol": 165.8, "LDA": 171.0, "HSE06": 201.6, "methods_agree_on_the_sign": "yes"}}, "lowest_of_these": {"r²SCAN+rVV10": "wurtzite", "r²SCAN": "wurtzite", "PBEsol": "wurtzite", "LDA": "wurtzite", "HSE06": "wurtzite"}, "changes": {"from": "ZnO with Ca on 25% of the cation sites, stress-free", "the layered hexagonal (held flat) phase's energy over the wurtzite phase's, in meV per formula unit": {"r²SCAN+rVV10": 83.8, "r²SCAN": 83.5, "PBEsol": 86.6, "LDA": 94.8, "HSE06": 110.8, "methods_agree_on_the_sign": "yes"}, "the wurtzite phase's gap, in eV": {"r²SCAN+rVV10": 0.0, "r²SCAN": 0.0, "PBEsol": 0.0, "LDA": 0.0, "HSE06": 0.0, "methods_agree_on_the_sign": "too close to tell"}, "the wurtzite phase's last filled and first empty levels, in eV": {"HSE06": [0.0, 0.0]}}, "phases": {"wurtzite": {"search": "PET-MAD relaxed 17 starts, of which 17 kept this phase, and r²SCAN+rVV10 refined 1.", "r²SCAN+rVV10": {"a_A": 3.37, "c_A": 5.202, "c_over_a": 1.543, "mean_u": 0.3941, "least_and_most_buckling_of_a_column_A": [0.26, 0.65], "volume_per_cation_site_A3": 25.59, "by_element": {"Zn": {"coordination": 4.0, "bond_A": 1.978, "bader_charge_e": 1.27}, "Ca": {"coordination": 4.1, "bond_A": 2.22, "bader_charge_e": 1.53}, "O": {"coordination": 3.7, "bond_A": 2.011, "bader_charge_e": -1.33}}, "mean_stress_in_the_plane_GPa": 0.1}, "r²SCAN": {"a_A": 3.378, "c_A": 5.23}, "PBEsol": {"a_A": 3.365, "c_A": 5.239}, "LDA": {"a_A": 3.324, "c_A": 5.163}, "gap_eV": {"r²SCAN+rVV10": 1.88, "r²SCAN": 1.92, "PBEsol": 1.43, "LDA": 1.52, "HSE06": 3.15}}, "layered hexagonal (held flat)": {"r²SCAN+rVV10": {"a_A": 3.37, "c_A": 4.779, "c_over_a": 1.418, "mean_u": 0.5, "least_and_most_buckling_of_a_column_A": [0.0, 0.0], "volume_per_cation_site_A3": 23.51, "by_element": {"Zn": {"coordination": 3.4, "bond_A": 1.93, "bader_charge_e": 1.28}, "Ca": {"coordination": 4.7, "bond_A": 2.215, "bader_charge_e": 1.52}, "O": {"coordination": 3.3, "bond_A": 1.975, "bader_charge_e": -1.34}}, "mean_stress_in_the_plane_GPa": -11.5}, "r²SCAN": {"a_A": 3.378, "c_A": 4.883}, "PBEsol": {"a_A": 3.365, "c_A": 4.895}, "LDA": {"a_A": 3.324, "c_A": 4.756}, "gap_eV": {"r²SCAN+rVV10": 2.19, "r²SCAN": 2.19, "PBEsol": 1.7, "LDA": 1.84, "HSE06": 3.46}, "last_filled_and_first_empty_levels'_shifts_from_the_wurtzite_phase_eV": {"HSE06": [0.01, 0.32]}}}, "r²SCAN+rVV10_structure_of_the_wurtzite_phase": {"cell_A": [[10.111, 0.0, 0.0], [0.0, 11.676, 0.0], [0.0, 0.0, 10.404]], "fractional_positions": {"Zn": "0.0020 0.0079 0.9981; 0.1646 0.2508 0.0015; 0.9991 0.1638 0.2514; 0.1620 0.4114 0.2411; 0.9889 0.0031 0.5015; 0.1463 0.2544 0.5020; 0.9914 0.1700 0.7529; 0.1597 0.4160 0.7557; 0.0015 0.4963 0.9956; 0.0023 0.6740 0.2555; 0.1506 0.9218 0.2605; 0.9912 0.4973 0.5049; 0.1516 0.7518 0.5101; 0.9839 0.6600 0.7401; 0.1582 0.9224 0.7437; 0.3265 0.1783 0.2713; 0.5101 0.4077 0.2684; 0.5121 0.2443 0.4988; 0.3339 0.4964 0.0108; 0.4960 0.7491 0.9943; 0.5118 0.9244 0.2614; 0.5108 0.7478 0.5063; 0.5048 0.9121 0.7433; 0.8370 0.2462 0.9990; 0.6737 0.1577 0.2633; 0.6779 0.9954 0.5109; 0.8334 0.2502 0.5066; 0.6770 0.1623 0.7471; 0.8416 0.4157 0.7587; 0.6662 0.5028 0.9955; 0.8357 0.7465 0.9986; 0.8398 0.9207 0.2528; 0.6833 0.5047 0.5087; 0.8318 0.7503 0.4985; 0.6804 0.6726 0.7582; 0.8471 0.9133 0.7456", "Ca": "0.1376 0.7550 0.9821; 0.3328 0.0002 0.0227; 0.5083 0.2624 0.0147; 0.3327 0.9925 0.4776; 0.3232 0.1615 0.7368; 0.5113 0.4176 0.7295; 0.3250 0.6749 0.2391; 0.3215 0.4924 0.4774; 0.3313 0.6693 0.7447; 0.6811 0.9897 0.9864; 0.8439 0.4121 0.2402; 0.6671 0.6728 0.2361", "O": "0.9985 0.0051 0.1901; 0.1630 0.2461 0.1958; 0.9919 0.1640 0.4422; 0.1331 0.4073 0.4284; 0.9976 0.0096 0.6910; 0.1405 0.2594 0.6907; 0.0012 0.1708 0.9442; 0.1682 0.4166 0.9503; 0.0217 0.5168 0.1841; 0.1476 0.7687 0.1939; 0.9950 0.6615 0.4468; 0.1378 0.9089 0.4476; 0.9996 0.4978 0.6947; 0.1403 0.7565 0.7040; 0.9697 0.6467 0.9277; 0.1581 0.9354 0.9310; 0.3303 0.0059 0.2437; 0.5033 0.2412 0.2297; 0.3262 0.1886 0.4642; 0.5234 0.4126 0.4620; 0.3336 0.9756 0.6908; 0.5167 0.2339 0.6883; 0.3272 0.1773 0.9510; 0.4984 0.4378 0.9411; 0.3392 0.4805 0.2134; 0.4956 0.7761 0.1823; 0.3295 0.6863 0.4639; 0.5273 0.9072 0.4481; 0.3150 0.4895 0.6879; 0.5226 0.7492 0.6950; 0.3315 0.6609 0.9697; 0.4961 0.9048 0.9313; 0.6726 0.9993 0.2017; 0.8322 0.2298 0.1894; 0.6754 0.1585 0.4535; 0.8324 0.4119 0.4531; 0.6769 0.9949 0.7048; 0.8330 0.2548 0.6970; 0.6802 0.1717 0.9355; 0.8328 0.4131 0.9555; 0.6532 0.4889 0.1857; 0.8513 0.7620 0.1877; 0.6707 0.6635 0.4491; 0.8344 0.9131 0.4435; 0.6969 0.5141 0.6993; 0.8340 0.7548 0.6876; 0.6667 0.6700 0.9549; 0.8652 0.9017 0.9343"}}, "run_times": ["one phase's search with PET-MAD, and its r²SCAN+rVV10 relaxations in our DFT code, 2 runs (96 atoms): 131 to 190 s each on 8 vCPUs (AMD EPYC, Intel Xeon).", "one phase's r²SCAN+rVV10 relaxations in our DFT code as a clamped film, with starts and steps from PET-MAD (96 atoms): 171 s on 8 vCPUs (Intel Xeon).", "one route's r²SCAN+rVV10 relaxations and elastic bands in our DFT code, with starts and steps from PET-MAD (96 atoms): 1,050 s on 8 vCPUs (AMD EPYC 9755).", "r²SCAN+rVV10 single points in our DFT code, with a search for lower electronic states and Bader charges (96 atoms): 450 s on 8 vCPUs (AMD EPYC 9755).", "the phases, bands and saddle relaxed again in r²SCAN, in our DFT code, with steps from PET-MAD (96 atoms): 729 s on 8 vCPUs (AMD EPYC 9755).", "r²SCAN single points in our DFT code, with a search for lower electronic states (96 atoms): 115 s on 8 vCPUs (AMD EPYC 9755).", "the phases, bands and saddle relaxed again in PBEsol, in our DFT code, with steps from PET-MAD (96 atoms): 676 s on 8 vCPUs (AMD EPYC 9755).", "PBEsol single points in our DFT code, with a search for lower electronic states (96 atoms): 100 s on 8 vCPUs (AMD EPYC 9755).", "the phases, bands and saddle relaxed again in LDA, in our DFT code, with steps from PET-MAD (96 atoms): 458 s on 8 vCPUs (AMD EPYC 9755).", "LDA single points in our DFT code, with a search for lower electronic states (96 atoms): 95 s on 8 vCPUs (AMD EPYC 9755).", "HSE06 single points in our DFT code, with a search for lower electronic states (96 atoms): 28 s on one H100."]}